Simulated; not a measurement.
{"formula": "CaAu2In2", "space_group": "P2_1/m", "property": "Mössbauer parameters", "of": {"nucleus": "197Au"}, "method": {"name": "r²SCAN", "program": "dft", "known_error": "Those of linear gold(I) were 11 to 38% too small, and those of square-planar gold(III) up to 1.9 mm/s off, most of all where the measured one is near zero."}, "notes": ["Spin–orbit coupling is left out, which can move the gradients at and beside Au and In. In our tests it moved some heavy elements' by next to nothing, and Bi's in Bi₂Se₃ by over half.", "Where the asymmetry is near 1, the signs and Vzz's axis say little.", "The line was fitted to shifts from −1.47 to +2.45 mm/s, so one outside that range may be further off."], "caution": "The crystal's structure or ground state is in some doubt; see the notes after the results.", "values": {"sites": {"Au1": {"isomer_shift_mm_per_s": null, "quadrupole_splitting_mm_per_s": -1.33, "Vzz_1e21_V_per_m2": -11.2, "asymmetry": 0.87, "Vzz_axis": "towards a neighbouring In"}, "Au2": {"isomer_shift_mm_per_s": null, "quadrupole_splitting_mm_per_s": 2.65, "Vzz_1e21_V_per_m2": 24.8, "asymmetry": 0.22, "Vzz_axis": "at 59° to its shortest bond (to In)"}}}, "structure": {"cell": {"a": 5.343, "b": 4.814, "c": 9.418, "beta": 104.04}, "sites": [["Ca", "2e", 0.1864, 0.25, 0.2648], ["Au", "2e", 0.1159, 0.25, 0.8961], ["Au", "2e", 0.6736, 0.25, 0.5106], ["In", "2e", 0.2179, 0.25, 0.6232], ["In", "2e", 0.6458, 0.25, 0.9598]], "relaxed_in": "r²SCAN", "starting_structure": "a calculated one from the Alexandria database"}, "ground_state": {"method": "r²SCAN", "program": "dft", "energy_above_hull_meV_per_atom": 38, "magnetic_order": "none"}, "notes_on_the_results": {"notes": ["The parameters are for atoms at rest. Velocities are for the γ ray of 77.3 keV. The splitting has the sign of eQVzz, for the ground level's tabulated quadrupole moment Q of +547 mb (Stone, IAEA, INDC(NDS)-0833, 2021). A site's number counts its element's sites in the structure's order.", "At Au1 the isomer shift comes out as +3.92 mm/s.", "At Au2 the isomer shift comes out as +3.64 mm/s.", "By Löwdin's projections in the DFT code, Au1's d orbitals hold 9.64 electrons, and dxy + dx²−y² − (dxz + dyz)/2 − dz² is +0.05, with z along the axis of Vzz; Au2's d orbitals hold 9.67 electrons, and dxy + dx²−y² − (dxz + dyz)/2 − dz² is −0.04, with z along the axis of Vzz. These counts move charge from anions to cations, so they compare only between sites with like neighbours, and to about 0.03 electron. A positive imbalance makes Vzz more positive, but uneven p orbitals, which aren't counted, often outweigh it.", "The isomer shift is against a source in Pt, from the density at the nucleus by a straight line that is fitted to the measured shifts of 12 sites. It misses those by nearly a fifth of their range, so the shift isn't given as a value.", "The remaining notes are on the crystal's structure and ground state.", "Another structure of this formula, one built by analogy with a form of SrAu₂In₂, in space group Pnma, lies 28 meV per atom below the crystal."]}, "run_times": {"this_property": ["r²SCAN single point with electric field gradients (10 atoms, 1,680 k-points): 2.6 min on 16 vCPUs (Intel Xeon).", "r²SCAN single point with electric field gradients on a coarser k-mesh as a check (10 atoms, 858 k-points): 1.7 min on 4 vCPUs (Intel Xeon).", "r²SCAN single point (10 atoms, 400 k-points): 11 s on 16 vCPUs (AMD EPYC).", "Together these used 51 vCPU-minutes."]}}